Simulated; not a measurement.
{"formula": "La3YP4", "space_group": "P2/c", "property": "orbital make-up of the electronic states", "method": {"name": "r²SCAN+rVV10, with Löwdin's projections of the states", "program": "our DFT code", "known_error": "In our tests on 61 crystals, our DFT code and VASP agreed within 0.05 eV on a centre and 1 point on a share nine times in ten, but another choice of orbitals often changes a share by 10 to 60% of itself, and typically moves a centre by 0.1 eV, or by 0.3 for an early metal's d and 0.7 for a metal's p."}, "notes": ["Our DFT code projects the states on free atoms' orbitals, made orthogonal by Löwdin's method, and our own script averages over energy, so counts and shares are approximate.", "A shell's centre is the mean energy of the middle 80% of its filled states, over all its element's atoms, and its marks are the means around their 10% and 90% points. Its count includes its share of the bonds, so a formally empty shell has one too.", "Energies are from the Fermi level, and states are counted down to −12 eV, or −17 for La 5d, Y 4d and P 3p. A shell may have gaps between its marks, so its centre is a mean and needn't be a level. Weight in a distant band can pull a mark far out, and the centre too.", "Densities of states are of both spins, and are converged to about 5%, except beside narrow peaks and in dips. Those at the Fermi level are averaged over about 0.1 eV, so beside a steep edge they take in its tail.", "The rest of the states lies in shells that aren't named, such as most elements' outer s, or in no orbital, as between the atoms. Most metals' empty p shells aren't projected on, so their neighbours' counts and shares take in part of that weight.", "The d shells of La and Y are wide enough to take in part of the neighbours' states, so their weight in the filled states and at the Fermi level can be too high.", "The f shell of La is empty in the free atom, so its count is mixed in from other states, and its weight in the filled states and at the Fermi level depends much on the projection."], "caution": "The crystal's structure or ground state is in some doubt; see the notes after the results.", "structure": {"cell": {"a": 7.296, "b": 8.43, "c": 7.297, "beta": 109.49}, "sites": [["La", "2e", 0, 0.1234, 0.25], ["La", "2e", 0, 0.6272, 0.25], ["La", "2f", 0.5, 0.373, 0.25], ["Y", "2f", 0.5, 0.8769, 0.25], ["P", "4g", 0.2538, 0.3697, 0.5055], ["P", "4g", 0.2601, 0.1197, 0.9992]], "relaxed_in": "r²SCAN+rVV10", "starting_structure": "a calculated one from the Alexandria database"}, "values": {"filled_shells": {"La 5d": {"electrons_per_atom": 1.9, "centre_eV": null, "lower_mark_eV": null, "upper_mark_eV": -0.9}, "La 4f": {"electrons_per_atom": 0.2, "centre_eV": -1.22, "lower_mark_eV": -4.5, "upper_mark_eV": -0.5}, "Y 4d": {"electrons_per_atom": 1.8, "centre_eV": null, "lower_mark_eV": null, "upper_mark_eV": -0.9}, "P 3p": {"electrons_per_atom": 4.0, "centre_eV": -1.63, "lower_mark_eV": -2.9, "upper_mark_eV": -0.8}}, "states_at_the_fermi_level_per_eV_per_atom": 0.028, "mean_states_per_eV_per_atom_in_ranges_from_the_fermi_level": {"−1.5 to 0 eV": 0.89, "−0.3 to 0 eV": 0.068, "0 to 0.3 eV": 0.033, "0 to 1.5 eV": 0.18}, "shares_at_the_fermi_level_percent": {"P 3p": 61, "La 5d": 21, "La 4f": 11, "Y 4d": 5, "the rest": 2}, "states_at_the_fermi_level_per_eV_per_atom_of_its_element": {"La 5d": 0.016, "La 4f": 0.008, "Y 4d": 0.012, "P 3p": 0.034}}, "ground_state": {"method": "r²SCAN+rVV10", "program": "our DFT code", "energy_above_hull_meV_per_atom": 19, "magnetic_order": "none"}, "notes_on_the_results": {"notes": ["Part of La 5d lies far down, among the s bands, which pull its lower mark down to −8.8 eV, and can pull its centre too, which comes out at −2.45 eV, so neither is given as a value.", "Part of Y 4d lies far down, among the s bands, which pull its lower mark down to −8.5 eV, and can pull its centre too, which comes out at −2.28 eV, so neither is given as a value.", "Within 1.5 eV of the Fermi level the density of states, per eV and atom and averaged over about 0.1 eV, is highest (1.96) at the lower end of that range. Within 1.5 eV of the Fermi level it is lowest (0.016) at +0.05 eV.", "The remaining notes are on the crystal's structure and ground state.", "The ground state's bands, in r²SCAN+rVV10, touch or overlap only slightly, and that functional can close a real gap."]}, "run_times": {"this_property": ["Our DFT code, r²SCAN+rVV10 single point with density of states (16 atoms, 5×5×5 k-mesh, 800-point k-mesh for the density of states): 79 s on 16 vCPUs (AMD EPYC)."]}}